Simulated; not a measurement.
{"material": "amorphous Mg₃₅Si₃₀B₂₇Al₈ oxide", "nominal_atomic_percent": {"Al": 3.23, "B": 10.91, "Mg": 14.14, "O": 59.6, "Si": 12.12}, "how_its_cells_were_made": "The learned potential PET-MAD-S 1.6 cooled 6 melts of about 99 atoms (starting temperature 3900 to 4200 K) at 110 to 120 K/ps, with its pressure corrected to DFT's, to 45% of their starting temperature, and then to 300 K in a few ps. VASP, in r²SCAN+rVV10 without spin, then relaxed each glass's atoms and volume at 0 K. Springs kept the hot anions from pairing. So fast a quench leaves more disorder than a real glass has, and the composition may really crystallise or unmix.", "caution": "Some of these results are doubtful; see the notes after them.", "cell": "Number 4 of 6. One cell's values scatter about the glass's.", "atoms_in_the_cell": {"Al": 4, "B": 10, "Mg": 14, "O": 59, "Si": 12}, "structure": {"method": "A learned potential's quench, last relaxed in r²SCAN+rVV10 by our DFT code.", "cubic_cell_side_angstrom": 10.654, "positions_angstrom": {"Al": [[8.78, 2.57, 7.56], [1.15, 9.98, 3.51], [1.33, 1.85, 6.99], [7.91, 1.84, 10.44]], "B": [[5.54, 3.28, 10.28], [4.35, 1.53, 5.76], [10.05, 2.6, 1.39], [9.14, 6.22, 5.77], [1.93, 0.09, 9.79], [7.1, 10.15, 0.93], [5.4, 7.54, 4.48], [2.74, 3.42, 4.95], [0.63, 4.53, 0.81], [9.68, 10.56, 4.88]], "Mg": [[1.25, 5.24, 5.9], [0.11, 6.87, 2.93], [0.89, 2.16, 3.37], [5.33, 8.78, 1.02], [7.94, 9.02, 5.74], [10.32, 10.38, 7.85], [2.79, 7.77, 0.6], [2.61, 5.25, 2.75], [4.73, 2.79, 3.01], [0.6, 2.23, 9.76], [8.81, 8.85, 2.46], [4.53, 6.04, 9.02], [7.38, 10.16, 8.74], [7.9, 1.22, 3.01]], "O": [[8.35, 7.16, 5.99], [4.11, 4.2, 7.89], [1.7, 8.21, 7.41], [5.93, 8.69, 5.02], [7.89, 0.63, 1.07], [9.62, 2.26, 2.6], [0.1, 8.8, 2.86], [9.06, 9.11, 8.69], [3.53, 9.53, 1.17], [4.44, 4.67, 2.18], [4.97, 6.35, 7.14], [7.96, 1.46, 8.74], [2.39, 9.13, 4.4], [2.25, 3.59, 3.63], [0.63, 0.23, 9.48], [8.04, 2.77, 6.0], [2.18, 2.48, 8.48], [2.79, 9.9, 9.1], [1.93, 0.59, 2.55], [4.05, 9.28, 6.92], [4.22, 1.67, 7.12], [8.58, 10.31, 4.04], [0.56, 7.93, 9.8], [5.8, 4.15, 5.75], [10.0, 5.31, 5.6], [6.66, 2.91, 0.22], [1.52, 6.52, 4.41], [2.42, 0.96, 0.08], [4.86, 6.93, 0.55], [3.82, 2.41, 4.86], [6.66, 9.91, 7.01], [6.44, 9.88, 10.41], [9.15, 6.5, 9.42], [4.4, 1.35, 1.85], [4.1, 7.2, 4.67], [9.52, 2.43, 0.15], [2.79, 7.22, 2.43], [9.57, 10.04, 6.12], [6.57, 2.48, 3.78], [0.67, 5.9, 7.99], [9.0, 8.45, 0.6], [3.26, 4.73, 5.54], [6.19, 6.78, 3.71], [1.74, 0.14, 6.86], [0.7, 3.19, 1.31], [1.6, 3.06, 5.8], [8.79, 6.88, 3.05], [6.85, 9.4, 2.05], [4.7, 2.42, 9.61], [10.37, 1.81, 7.6], [6.92, 5.52, 1.65], [5.22, 4.65, 10.34], [4.98, 0.44, 5.27], [2.79, 6.8, 9.46], [9.17, 4.13, 8.26], [7.77, 4.74, 4.13], [0.17, 0.53, 4.43], [0.9, 5.55, 1.6], [0.32, 4.55, 10.11]], "Si": [[5.34, 9.76, 6.13], [7.07, 3.51, 4.94], [5.37, 5.49, 1.14], [10.05, 5.26, 8.93], [1.47, 7.2, 8.66], [7.48, 5.98, 3.13], [2.68, 7.62, 4.0], [3.18, 0.44, 1.47], [2.59, 9.59, 7.5], [9.53, 8.07, 9.85], [3.78, 2.68, 8.32], [4.61, 4.97, 6.47]]}}, "density": {"method": "The volume that VASP's r²SCAN+rVV10 gave after the learned potential's quench.", "known_error": "It was 4% from the measured density (root mean square) in 45 oxide glasses and dense films.", "g_per_cm3": 2.52}, "thermal_conductivity": {"method": "Calculated by the harmonic theory of Allen and Feldman, in r²SCAN+rVV10 without spin, by our plane-wave PAW DFT code. That relaxed the cell's atoms again at its volume, to 0.003 eV/Å, and found its force constants by perturbation theory, at 500 eV and Γ. They were interpolated to 4×4×4 wavevectors, with the long-ranged forces of the Born charges. A mode's diffusivity sums its couplings to the others by the heat flux, and we gave that sum's delta function a Gaussian's standard deviation of 1.5 meV, which is four spacings of the lower half of the modes. The modes have Bose–Einstein statistics, and the structure is frozen at every temperature. Anharmonicity, the long free paths of sound waves, any electrons' heat and a film's interfaces are left out.", "known_error": "It usually reads low, and it failed its check on films. For about 55 bulk oxide glasses at room temperature, it gave a median 0.8 of the measured value, and 0.65 to 1.1 for eight in ten. About a quarter of those were measured as diffusivities, which we multiplied by our own heat capacities. For 19 oxide and nitride films the median was 0.8 too, but that range was 0.5 to 1.6, and it predicted the changes between one laboratory's films no better than assuming none. In–Zn and In–Ga–Zn oxides read 0.45 to 0.75, and no oxide of Hf or Zr could be checked. Other temperatures are nearly unchecked, and the cold values can be much lower still, as Si₃N₄'s was at 100 K.", "cautions": ["Some of these results are doubtful; see the notes after them."], "at_300_k_w_per_m_k": 0.933, "along_x_y_and_z_at_300_k_w_per_m_k": [0.971, 0.93, 0.896], "by_temperature_w_per_m_k": {"100 K": 0.473, "150 K": 0.658, "200 K": 0.784, "250 K": 0.871, "300 K": 0.933, "400 K": 1.01, "500 K": 1.06, "600 K": 1.09}, "notes_on_the_results": {"cautions": ["In this cell, some interpolated modes away from Γ are imaginary, and are left out."]}}, "dielectric_response": {"method": "Perturbation theory in r²SCAN+rVV10 by our DFT code, on a shifted 2×2×2 mesh, with the ions' part from the harmonic modes at Γ. One soft mode can dominate that part in a cell.", "known_error": "These weren't themselves checked against measurements. In 356 oxide cells both constants were a median 2% above those of a method in VASP, whose static constant erred by about 25% against measured oxides. That one was 1.6 to 1.8 times too high for five of nine films with much La or Zr, and only 0.4 to 0.6 of the four highest measured constants, those of Nb₂O₅, SrTa₂O₆, LaLuO₃ and a bismuth borate.", "electronic_dielectric_constant": 2.44, "static_dielectric_constant": 8.84, "mean_born_charges_e": {"Al": 2.62, "B": 2.06, "Mg": 2.03, "O": -1.64, "Si": 3.11}}, "notes_on_the_results": {"caution": ["In this cell, as last relaxed in r²SCAN+rVV10 by our DFT code, boron has only two neighbours within 2 Å at 1 of 10 sites. The learned potential's fast quench often leaves such atoms, which a real glass needn't have. In r²SCAN+rVV10, cells with them typically have a harmonic mode at 1,800 to 2,100 cm⁻¹, which cells without them lack."]}, "run_times": ["r²SCAN+rVV10 relaxation, perturbation theory with a field and Allen–Feldman sums in our DFT code (99 atoms): 470 s on 16 vCPUs (AMD EPYC)."]}